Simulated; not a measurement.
{"formula": "Sr2Ca(BO3)2", "space_group": "R-3m", "property": "elastic stiffness", "method": {"name": "r²SCAN, from the stresses under small strains with the atoms relaxed, at 0 K", "program": "dft", "known_error": "In our tests of r²SCAN on semiconductors and insulators without moments, the bulk modulus was typically 6% from the measured one (167 crystals), and the shear modulus 4%, mostly too high (57)."}, "notes": ["The remaining notes are on the crystal's structure and ground state.", "The gap in r²SCAN is typically 20 to 30% too narrow, by our tests."], "caution": "Some of these results are doubtful; see the notes after them.", "structure": {"cell": {"a": 5.293, "c": 17.506}, "sites": [["Sr", "6c", 0, 0, 0.2103], ["Ca", "3a", 0, 0, 0], ["B", "6c", 0, 0, 0.4224], ["O", "18h", 0.1504, 0.8496, 0.5773]], "relaxed_in": "r²SCAN", "starting_structure": "a calculated one from the Open Quantum Materials Database"}, "values": {"bulk_modulus_GPa": null, "shear_modulus_GPa": null, "young_modulus_GPa": null, "poisson_ratio": null, "elastically_stable": null, "elastic_constants_GPa": null, "density_g_per_cm3": 3.91}, "ground_state": {"method": "r²SCAN", "program": "dft", "energy_above_hull_meV_per_atom": 30, "magnetic_order": "none"}, "notes_on_the_results": {"notes": ["A strain of about 1% moves atoms by up to 0.84 Å, and that cell ends about 23 meV per atom below the relaxed crystal. So the crystal is unstable, or only a small barrier keeps it from a lower structure, and there are no reliable elastic constants. Atoms of the site O move furthest, one of them roughly along [1−1−1], under the strain ε₃ = −1%, ε₄ = −0.7%, ε₅ = +1.3% (x along a and y in the plane of a and b).", "A linear fit to the stresses all the same gives, in GPa, C₁₁ = 121, C₁₂ = 88.9, C₁₃ = −33.6, C₃₃ = −65.9, C₄₄ = 37.7, C₁₄ = 23.0 (atoms relaxed under strains of about 1%, x along a and y in the plane of a and b). By those the crystal would be mechanically unstable, but such a fit can't show that it is. These numbers may be far off, and don't count as results.", "That fit includes the lower structure's stress, so its numbers aren't this crystal's.", "The remaining notes are on the crystal's structure and ground state.", "Another structure of this formula, one from OQMD in space group C2/m, lies 27 meV per atom below the crystal."]}, "run_times": {"this_property": ["r²SCAN relaxation in a fixed cell for the elastic constants, 4 runs (11 atoms, 196 k-points): from 8 s (6 steps) to 17 s (11 steps) on 16 vCPUs (AMD EPYC), summing to 53 s."]}}